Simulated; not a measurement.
{"formula": "ZrV(PO4)3", "space_group": "R3c", "property": "relaxed structure and formation energy", "method": {"name": "r²SCAN", "program": "dft", "known_error": "On oxides and halides in our tests, it missed measured formation enthalpies by 0.07 eV per atom and volumes by 1% on average. Its competing phases and elements may have used any of our builds. Put on one zero, their energies agreed within 0.13 meV per atom in nine of ten, but about one magnetic run in fifty ended in another state."}, "notes": ["The hull is built from a list of measured and predicted phases of these elements, in the same method. Most of those were relaxed by a learned potential and then loosely by DFT, which in a few left the potential's cell as it was.", "In our tests the cohesive energies of 22 transition metals missed by 0.4 eV per atom on average, and a compound carries its elements' errors in proportion.", "A label such as O1 counts that element's sites, in the structure's order.", "Our list of phases has no other structure of this formula, so none was compared.", "The gap in r²SCAN is typically 20 to 30% too narrow, by our tests."], "values": {"formation_energy_eV_per_atom": -2.632, "energy_above_hull_meV_per_atom": 52, "cohesive_energy_eV_per_atom": 5.84, "band_gap_eV": 1.64, "gap_is_direct": true, "least_direct_gap_eV": 1.64, "density_g_per_cm3": 3.0, "volume_Å3_per_atom": 13.92, "magnetic_order": "none", "dimensions_of_bonding": 3, "is_polar": true, "nearest_neighbours_Å": {"P–O": 1.5, "V–O": 1.81, "Zr–O": 2.05}, "neighbours": {"Zr": "6 O at 2.05 Å [ZrO₆ octahedron, angles 85 to 101°]", "V": "6 O (3 at 1.81 and 3 at 1.94 Å) [VO₆ octahedron]", "P": "4 O at 1.50 to 1.56 Å", "O1 and O3": "1 P at 1.50 to 1.52 Å and 1 Zr at 2.05 Å (P–O–Zr 158°)", "O2 and O4": "1 P at 1.54 to 1.56 Å and 1 V at 1.81 to 1.94 Å (P–O–V 150 to 153°)"}, "lowest_mixture_of_other_formulas": [{"formula": "ZrP2O7", "space_group": "P2_1/c", "share_of_atoms": 0.588, "formation_energy_eV_per_atom": -2.859, "structure_is_by_analogy": true}, {"formula": "VO(PO4)", "space_group": "P4/n", "share_of_atoms": 0.412, "formation_energy_eV_per_atom": -2.433, "structure_is_from": "the Materials Project"}], "energy_above_that_mixture_meV_per_atom": 52}, "structure": {"cell": {"a": 8.657, "c": 21.88}, "sites": [["Zr", "6a", 0, 0, -0.0036], ["V", "6a", 0, 0, 0.2205], ["P", "18b", 0.0695, 0.3764, 0.2784], ["O", "18b", 0.0079, 0.1894, 0.5547], ["O", "18b", 0.0621, 0.194, 0.2679], ["O", "18b", 0.1245, 0.4539, 0.6204], ["O", "18b", 0.1888, 0.4645, 0.3345]], "relaxed_in": "r²SCAN", "before_relaxation": {"source": "a guess, made by putting other elements into a known structure and scaling its cell", "space_group": "R3c", "cell": {"a": 8.752, "c": 22.011}, "sites": [["Zr", "6a", 0, 0, 0], ["V", "6a", 0, 0, 0.2228], ["P", "18b", 0.0548, 0.3835, 0.2784], ["O", "18b", 0.0141, 0.1894, 0.5537], ["O", "18b", 0.0349, 0.1927, 0.2717], ["O", "18b", 0.1577, 0.4676, 0.6182], ["O", "18b", 0.1696, 0.4709, 0.337]]}}, "notes_on_the_results": {"notes": ["DFT reaches this structure both by itself and after a learned potential has taken the relaxation's first steps. No distortion of lower symmetry was looked for, except any that an order of spins or orbitals brings, so the crystal may be unstable against one.", "Through its 6 O, Zr shares corners with 6 P. Through its 6 O, V shares corners with 6 P. Through its 4 O, P shares corners with 2 Zr and 2 V.", "The formation energy is relative to ω-Zr (lower in r²SCAN than its usual form), bcc V, black P (measured enthalpies usually start from red P or else from white P, which lies higher) and O₂ molecules.", "No moments survive from a start with parallel spins.", "The band gap is direct, at the zone-boundary point k = (0, 0.5, 1). The valence bands are as high at Γ, to within 0.01 eV. Here k is in the reciprocal axes of the conventional cell."]}, "run_times": {"relaxation_and_ground_state": ["The learned potential PET-OMat, first guess at the structure, which DFT may not use (34 atoms): 15 s on 4 vCPUs (AMD EPYC).", "r²SCAN single point, 2 runs (34 atoms, 25 k-points, spin-polarised): 35 to 36 s each on 4 vCPUs (AMD EPYC).", "r²SCAN single point (34 atoms, 108 k-points): 14 s on 16 vCPUs (AMD EPYC).", "r²SCAN relaxation, 2 runs (34 atoms): 15 s (16 k-points, 7 steps) and 16 s (25 k-points, 8 steps) on 16 vCPUs (AMD EPYC).", "r²SCAN single point with band energies, 2 runs (34 atoms, 3×3×3 k-mesh): 16 s (bands at 20 k-points) and 17 s (bands at 35 k-points) on 16 vCPUs (AMD EPYC).", "Together these used 27 vCPU-minutes."]}}